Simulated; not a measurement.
{"series": "Loss of O from RuOₙ as an atom, in the gas", "what_changes": "the number of ligands, n", "about": "These values are gathered from the members' own records, and the series may have further members that aren't given here. A pair of members is compared in the methods that have both. The methods disagree on it if two put it in opposite orders, each by more than any stated margin, and it's otherwise too close to tell if one is within that margin. Signs are counted likewise. A percentage is null where the mean size is within the margin. Agreement between methods doesn't show that they're right.", "quantities": [{"quantity": "the reaction's enthalpy at 298 K, in kJ/mol", "methods_and_checks": ["Single points, in Gaussian bases, on PBE0-D3(BJ) structures, with shared vibrational and spin–orbit terms. CCSD(T) is in a triple-zeta basis, with MP2's correction to quadruple zeta. A member may never have been made. The check that follows covers only the members that are marked as within it. On 30 measured transition metals' bond enthalpies (nearly all to F, Cl or methyl, and none of them to Zr or Hf), ωB97M-V is off by a mean of 18 kJ/mol (4.8%), and passes the marks that were set beforehand."], "members": [{"member": "RuO4", "note": "ωB97M-V's reaction energy is 48 kJ/mol below CCSD(T)'s 379 (both electronic), so the main value is unsure.", "ωB97M-V": 323.3, "PBE0-D3(BJ)": 372.8, "r²SCAN-D4": 452.6, "ωB97M(2)": 395.6, "CCSD(T)": 371.0}, {"member": "RuO3", "note": "ωB97M-V's reaction energy is 62 kJ/mol below CCSD(T)'s 445 (both electronic), so the main value is unsure.", "ωB97M-V": 377.0, "PBE0-D3(BJ)": 404.9, "r²SCAN-D4": 480.6, "ωB97M(2)": 447.0, "CCSD(T)": 438.6}, {"member": "RuO2", "note": "The reaction energy by ωB97M(2) lies 51 kJ/mol outside the range of ωB97M-V, PBE0-D3(BJ) and r²SCAN-D4. Either side may be wrong, as where one determinant describes a species badly. RuO has a degenerate ground state, whose spin–orbit lowering (about 12 kJ/mol to first order) is treated only roughly, and may be missed in part or wholly. Every method shares that error. CCSD(T) is unsure for RuO, whose T1 diagnostic is 0.042.", "ωB97M-V": 514.5, "PBE0-D3(BJ)": 489.6, "r²SCAN-D4": 517.9, "ωB97M(2)": 569.2, "CCSD(T)": 532.2}, {"member": "RuO", "note": "RuO has a degenerate ground state, whose spin–orbit lowering (about 12 kJ/mol to first order) is treated only roughly, and may be missed in part or wholly. Every method shares that error. Ru has a degenerate ground state, whose spin–orbit lowering (about 17 kJ/mol to first order) is treated only roughly, and may be missed in part or wholly. Every method shares that error. CCSD(T) is unsure for RuO, whose T1 diagnostic is 0.042.", "ωB97M-V": 448.6, "PBE0-D3(BJ)": 449.6, "r²SCAN-D4": 504.1, "ωB97M(2)": 473.1, "CCSD(T)": 461.5}], "agreement": {"margin": 4.0, "all methods": {"on_each_member's_sign": {"agree": 4, "disagree": 0}, "on_each_pair's_order": {"agree": 6, "disagree": 0}}, "PBE0-D3(BJ) against ωB97M-V": {"on_each_member's_sign": {"agree": 4, "disagree": 0}, "on_each_pair's_order": {"agree": 6, "disagree": 0}, "mean_difference": 13.4, "mean_absolute_difference_as_percent_of_the_mean_size": 6.2, "mean_absolute_difference_in_changes_between_members_as_percent_of_their_mean_size": 38.8}, "r²SCAN-D4 against ωB97M-V": {"on_each_member's_sign": {"agree": 4, "disagree": 0}, "on_each_pair's_order": {"agree": 6, "disagree": 0}, "mean_difference": 73.0, "mean_absolute_difference_as_percent_of_the_mean_size": 17.5, "mean_absolute_difference_in_changes_between_members_as_percent_of_their_mean_size": 66.0}, "ωB97M(2) against ωB97M-V": {"on_each_member's_sign": {"agree": 4, "disagree": 0}, "on_each_pair's_order": {"agree": 6, "disagree": 0}, "mean_difference": 55.4, "mean_absolute_difference_as_percent_of_the_mean_size": 13.3, "mean_absolute_difference_in_changes_between_members_as_percent_of_their_mean_size": 24.6}, "CCSD(T) against ωB97M-V": {"on_each_member's_sign": {"agree": 4, "disagree": 0}, "on_each_pair's_order": {"agree": 6, "disagree": 0}, "mean_difference": 35.0, "mean_absolute_difference_as_percent_of_the_mean_size": 8.4, "mean_absolute_difference_in_changes_between_members_as_percent_of_their_mean_size": 27.3}}}, {"quantity": "the length of the bond that breaks, in Å", "methods_and_checks": ["Relaxed in PBE0-D3(BJ), in the DFT code. On 33 measured gas-phase bond lengths, PBE0-D3(BJ) is off by a mean of 0.009 Å (0.5%), and passes the marks that were set beforehand."], "members": [{"member": "RuO4", "PBE0-D3(BJ)": 1.666}, {"member": "RuO3", "PBE0-D3(BJ)": 1.664}, {"member": "RuO2", "PBE0-D3(BJ)": 1.661}, {"member": "RuO", "PBE0-D3(BJ)": 1.693}]}]}